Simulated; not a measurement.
{"formula": "Pb4MgTi2WO12", "space_group": "I4/mmm", "property": "Bader charges", "method": {"name": "r²SCAN, with Bader's analysis of the density", "program": "our DFT code", "known_error": "In our tests on over 100 crystals, our DFT code's and VASP's mean charges of an element differed by 0.01 e in the median, and by about 0.3 e at most, in perchlorates, where our DFT code's match a calculation with all the electrons."}, "notes": ["A Bader charge is not an oxidation state: in a salt it's usually smaller, and in an alloy it also counts how the atoms share the space.", "Our own script averages the atoms' charges, and gives any maximum of the density on a bond between two like atoms of a non-metal or metalloid to those atoms.", "The values leave out spin–orbit coupling.", "The remaining notes are on the crystal's structure and ground state.", "The gap in r²SCAN is typically 20 to 30% too narrow, by our tests."], "structure": {"cell": {"a": 5.598, "c": 15.931}, "sites": [["Pb", "8g", 0, 0.5, 0.1271], ["Mg", "2a", 0, 0, 0], ["Ti", "4e", 0, 0, 0.2433], ["W", "2b", 0, 0, 0.5], ["O", "4e", 0, 0, 0.1294], ["O", "4e", 0, 0, 0.3776], ["O", "8f", 0.25, 0.25, 0.25], ["O", "8h", 0.2595, 0.2595, 0]], "relaxed_in": "r²SCAN", "starting_structure": "a calculated one from the Materials Project"}, "values": {"mean_charges_e": {"Pb": 1.46, "Mg": 1.77, "Ti": 2.33, "W": 3.12, "O": -1.28}, "mean_basin_volumes_Å3": {"Pb": 18.9, "Mg": 4.4, "Ti": 6.8, "W": 8.3, "O": 12.3}}, "ground_state": {"method": "r²SCAN", "program": "our DFT code", "energy_above_hull_meV_per_atom": 26, "magnetic_order": "none"}, "run_times": {"this_property": ["Our DFT code, r²SCAN single point with Bader charges (20 atoms, 147 k-points): 37 s on 4 vCPUs (Intel Xeon)."]}}